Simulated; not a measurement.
{"formula": "Sc2O3", "space_group": "Ia-3", "property": "relaxed structure and ground state", "method": {"name": "rVV10", "program": "VASP 6.6.1", "in_general": "The crystal is relaxed with density functional theory in VASP, a plane-wave PAW code, using rVV10, a nonlocal van der Waals functional, with spin. DFT starts from a learned potential's guess (PET-MAD or PET-OMat) where that lies near the starting structure, and from the starting structure too where the guess goes far. A few collinear magnetic orders are tried wherever a moment survives, and the relaxation keeps the starting symmetry unless such an order lowers it. All this is at 0 K, for perfectly ordered crystals, without zero-point energy, spin–orbit coupling or a Hubbard U. VASP gives the energies, forces and stresses, and our own optimiser moves the atoms and the cell, with the stress corrected for the finite cutoff."}, "values": {"volume_Å3_per_atom": 12.19, "density_g_per_cm3": 3.76, "formation_energy_eV_per_atom": -3.774, "band_gap_eV": 3.81, "least_direct_gap_eV": 3.81, "magnetic_order": "none"}, "structure": {"cell": {"a": 9.916}, "sites": [["Sc", "8a", 0, 0, 0], ["Sc", "24d", 0.2851, 0, 0.25], ["O", "48e", 0.0954, 0.142, 0.6309]], "relaxed_in": "rVV10", "starting_structure": "a measured one from the Crystallography Open Database", "before_relaxation": {"space_group": "Ia-3", "cell": {"a": 9.835}, "sites": [["Sc", "8a", 0, 0, 0], ["Sc", "24d", 0.2849, 0, 0.25], ["O", "48e", 0.0954, 0.1412, 0.6313]]}}, "measured": ["Measured at an unlisted temperature: a = 9.835 Å (Crystal Growth & Design, 2010; COD 4501808). The relaxed volume is 2.5% larger. In the measured cell, the relaxed fractional coordinates put every atom within 0.01 Å of its measured place."], "notes_on_the_results": {"notes": ["Relaxed Sc₂O₃: space group Ia-3, 40 atoms in the primitive cell, 12.19 Å³ per atom, 3.76 g/cm³", "Neighbours: Sc1 has 6 O at 2.14 Å [ScO₆ octahedron, angles 81 to 99°]. Sc2 has 6 O (2 at 2.09, 2 at 2.13 and 2 at 2.19 Å). O has 4 Sc at 2.09 to 2.19 Å. The shortest Sc–Sc distance is 3.27 Å.", "Formation energy: −3.774 eV per atom, from hcp Sc (space group P6_3/mmc) and O₂ molecules.", "Magnetism: no moments survive from a start with parallel spins.", "Band gap (rVV10): 3.81 eV, direct, at Γ."]}, "run_times": {"this_calculation": ["The learned potential PET-MAD, first guess at the structure, which DFT may not use (40 atoms): 12 s on 4 vCPUs (AMD EPYC).", "VASP, rVV10 single point, 2 runs (40 atoms): 3.8 min (4×4×4 k-mesh) and 3.8 min (3×3×3 k-mesh, spin-polarised, light settings) on 32 vCPUs (AMD EPYC).", "The learned potential PET-OMat, finite-difference Hessian to precondition DFT's relaxation (40 atoms): 12 s on 4 vCPUs (AMD EPYC).", "VASP, rVV10 relaxation (40 atoms, 3×3×3 k-mesh, 3 steps): 6.2 min on 32 vCPUs (AMD EPYC).", "VASP, rVV10 single point with band energies (40 atoms, 3×3×3 k-mesh, bands at 27 k-points): 9.3 min on 32 vCPUs (AMD EPYC).", "Together these used 12 vCPU-hours."]}}